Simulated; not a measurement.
{"formula": "Ba2AuGa", "space_group": "R3m", "property": "electric field gradients and quadrupole couplings", "method": {"name": "r²SCAN+rVV10", "program": "dft", "known_error": "In our tests on 74 crystals, none a known magnet or with a U, 83 quadrupole couplings lay typically 10% from the measured ones, but small ones can be far off, and in four salts with nearly degenerate d orbitals Fe's Mössbauer splittings were mostly 1.6 to 3 times too large."}, "notes": ["The gradients are for atoms at rest. Vzz is the tensor's principal value of largest size. A coupling is the size of eQVzz/h, for the isotope's tabulated quadrupole moment Q (Stone, IAEA, INDC(NDS)-0833, 2021). A site's number counts its element's sites in the structure's order. The gradients are calculated with harder PAW data than usual, which can change the gradients at elements other than Au by about a tenth.", "Spin–orbit coupling is left out, which can move the gradients at and beside Au. In our tests it moved some heavy elements' by next to nothing, and Bi's in Bi₂Se₃ by over half."], "caution": "Some of these results are doubtful; see the notes after them.", "structure": {"cell": {"a": 4.622, "c": 25.869}, "sites": [["Ba", "3a", 0, 0, 0], ["Ba", "3a", 0, 0, 0.1636], ["Au", "3a", 0, 0, 0.4151], ["Ga", "3a", 0, 0, 0.7486]], "relaxed_in": "r²SCAN+rVV10", "starting_structure": "a calculated one from the Alexandria database"}, "values": {"sites": {"Ba1": {"Vzz_1e21_V_per_m2": -1.1, "asymmetry": 0.0, "isotope": "137Ba", "quadrupole_coupling_size_MHz": 6.28, "highest_NQR_line_MHz": 3.14}, "Ba2": {"Vzz_1e21_V_per_m2": -0.96, "asymmetry": 0.0, "isotope": "137Ba", "quadrupole_coupling_size_MHz": 5.46, "highest_NQR_line_MHz": 2.73}, "Ga": {"Vzz_1e21_V_per_m2": 2.24, "asymmetry": 0.0, "isotope": "69Ga", "quadrupole_coupling_size_MHz": 9.28, "highest_NQR_line_MHz": 4.64}}}, "ground_state": {"method": "r²SCAN+rVV10", "program": "dft", "energy_above_hull_meV_per_atom": 69, "magnetic_order": "ferromagnetic", "kind_of_order_is_decided_in_this_method": false}, "notes_on_the_results": {"notes": ["The run for the nuclei lost most of the crystal's weak moments, so its values aren't those of the magnetic state.", "By Löwdin's projections, Au's d orbitals hold 9.60 electrons, and dxy + dx²−y² − (dxz + dyz)/2 − dz² is −0.05, with z along the axis of Vzz. These counts move charge from anions to cations, so they compare only between sites with like neighbours, and to about 0.03 electron. A positive imbalance makes Vzz more positive, but uneven p orbitals, which aren't counted, often outweigh it.", "At Ba1, Ba2 and Ga, a coarser mesh of k-points may change the gradient by up to a quarter, or by 0.04 × 10²¹ V/m² where it is small.", "The remaining notes are on the crystal's structure and ground state.", "The magnetic order is undecided, since no order with opposed spins was tried. DFT often gives a metal weak moments that the real one lacks, so this one's may not be real."]}, "run_times": {"this_property": ["r²SCAN+rVV10 single point with electric field gradients, 2 runs (4 atoms, spin-polarised, 800 eV cutoff): 5.5 min (2,916 k-points) and 11 min (6,912 k-points) on 16 vCPUs (AMD EPYC).", "r²SCAN+rVV10 single point, 2 runs (4 atoms, 1,350 k-points, spin-polarised): 39 s to 2.0 min each on 16 vCPUs (AMD EPYC).", "Together these used 5.2 vCPU-hours."]}}